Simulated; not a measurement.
{"material": "NiB on AlGaN₂(0001)", "family": "contacts to nitride semiconductors", "design": {"semiconductor": "AlGaN2", "face": "(0001)", "contact": "NiB"}, "name": "NiB on AlGaN₂(0001)", "semiconductor": "AlGaN2", "semiconductor_face": "(0001)", "contact": "NiB", "contact_structure": "relaxed from COD 9008947", "contact_space_group": "Cmcm", "spin": "none, so any magnetic order is left out", "terminating_element": null, "segregated_element": null, "method": "Periodic cells of alternating semiconductor and contact, each with two interfaces and its own orientation of the contact, which takes the strain. The learned potential PET-MAD chose each cell's endings and arrangement. Our DFT code then relaxed all but the semiconductor's middle in r²SCAN (PAW, 480 eV). A barrier joins r²SCAN's Fermi level to the bulk's HSE06 band edges through the electrostatic potential in that middle, with spin–orbit coupling in the valence edge. It is the named face's, and the interface energy is the mean of that face's and the opposite one's. The interface energy is against the bulk semiconductor and the strained contact, whose strain energy is the learned potential's, at the chemical potentials given, which are in the middle of any range that is left free, and against the pure element for any added atoms. That with no reservoir has each cell at the potentials that favour it least, of those that the two crystals allow with the difference between the two mixed elements held as given. A relaxation has settled once its forces are under 0.12 eV/Å and the next step promises under 0.03 eV, or once they are under 0.35 eV/Å and two steps have gained under 0.03 eV.", "check_against_measurements": {"summary": "This method failed its comparison with measurements on such contacts. Against published electron barriers of 13 contacts on GaN and AlN, it was 1.16 eV off (root mean square), though studies of n-type and p-type layers differ by more than that among themselves. Within one study, the difference between two contacts was 1.00 eV off, which is worse than the 0.42 eV of predicting none. AlGaN₂, BN, most compounds and interface energies are unchecked. That comparison came before the search was made to favour stoichiometric faces, and a rerun of most of its cases was still worse than predicting none. The calculated gaps of GaN and AlN are 3.15 and 5.61 eV, against a measured 3.43 (Liu et al., MRS Proceedings) and 6.02 (Physical Review B 82, 075208, 2010). So these values are this method's, and aren't known to be a real contact's.", "properties": {}}, "notes": ["across this face the ordered alloy is a stack of pure planes, and each face is tried with only three of its four endings, so which parent compound's layer the contact meets, and a surplus of up to a plane, needn't be a preference", "on this polar face the barrier is rough, as the potential's slope in the semiconductor's middle is followed in a straight line to the face", "every interface is clean and at 0 K; the search lets the outer 3 to 4 Å of each crystal mix, which for a reactive metal can take up most or all of the contact, as that may be only 11 Å thick", "the search is short and can miss the lowest arrangement, and the barriers have no image lowering or band bending", "the k-mesh is shifted to leave out the zone's centre, so states at a band's very edge aren't sampled; a negative barrier means that the Fermi level lies in the band, and its size is rough", "VASP supplied the band edges' small steps from the k-mesh to the true extrema, and the spin–orbit shift", "the two mixed elements' chemical potentials differ as the energies of formation of AlN and GaN do, or as nearly as the contact allows", "in choosing the cells, any more or less N than a stoichiometric face has was priced at whichever end of the semiconductor's range of chemical potentials favours it least", "AlGaN₂ is an ordered crystal, which stands for the alloy with equal parts", "the search could add or remove outer atoms, so the element that meets the contact needn't be the one that usually ends this face"], "electron_barrier_eV": 2.29, "hole_barrier_eV": 1.9, "hse06_band_gap_eV": 4.18, "interface_energy_J_per_m2": 1.27, "interface_energy_with_no_reservoir_J_per_m2": 1.39, "values_are": "means over the cells", "cells_without_a_result": 0, "barrier_standard_error_eV": 0.14, "barrier_standard_error_is": "from the 0.27 eV by which such a contact's cells usually scatter", "chemical_potentials_against_the_elements_eV": {"Al": -2.6, "Ga": -0.65, "N": -0.65, "Ni": -0.25, "B": -0.25}, "cells": [{"contact_face": "(021)", "contact_strains_percent": [-2.0, -4.5], "area_angstrom2": 51.4, "formula": "Al24B44Ga30N54Ni48", "electron_barrier_eV": 2.37, "hole_barrier_eV": 1.81, "interface_energy_J_per_m2": 1.27, "rough_electron_barrier_at_the_opposite_face_eV": 1.01, "k_mesh": [4, 4, 1], "largest_force_eV_per_angstrom": 0.116, "relaxation_settled": true, "thickest_mixed_layer_angstrom": 0.0, "contact_atoms": 92, "contact_atoms_over_3.6_angstrom_from_the_semiconductors": 63, "structure_from_the_learned_potential": {"lattice_angstrom": [[-6.291, 0.0, 0.0], [1.573, -8.172, 0.0], [0.204, -3.647, 37.516]], "species": ["Ni", "Ni", "Ni", "Ni", "B", "B", "B", "B", "B", "B", "B", "B", "Ni", "Ni", "Ni", "Ni", "Ni", "Ni", "Ni", "Ni", "B", "B", "B", "B", "N", "N", "N", "N", "N", "N", "Ga", "Ga", "Ga", "Ga", "Ga", "Ga", "N", "N", "N", "N", "N", "N", "Al", "Al", "Al", "Al", "Al", "Al", "N", "N", "N", "N", "N", "N", "Ga", "Ga", "Ga", "Ga", "Ga", "Ga", "N", "N", "N", "N", "N", "N", "Al", "Al", "Al", "Al", "Al", "Al", "N", "N", "N", "N", "N", "N", "Ga", "Ga", "Ga", "Ga", "Ga", "Ga", "N", "N", "N", "N", "N", "N", "Al", "Al", "Al", "Al", "Al", "Al", "N", "N", "N", "N", "N", "N", "Ga", "Ga", "Ga", "Ga", "Ga", "Ga", "N", "N", "N", "N", "N", "N", "Al", "Al", "Al", "Al", "Al", "Al", "N", "N", "N", "N", "N", "N", "Ga", "Ga", "Ga", "Ga", "Ga", "Ga", "Ni", "Ni", "Ni", "Ni", "Ni", "Ni", "Ni", "Ni", "B", "B", "B", "B", "B", "B", "B", "B", "Ni", "Ni", "Ni", "Ni", "Ni", "Ni", "Ni", "Ni", "B", "B", "B", "B", "B", "B", "B", "B", "Ni", "Ni", "Ni", "Ni", "Ni", "Ni", "Ni", "Ni", "B", "B", "B", "B", "B", "B", "B", "B", "Ni", "Ni", "Ni", "Ni", "Ni", "Ni", "Ni", "Ni", "B", "B", "B", "B", "B", "B", "B", "B", "Ni", "Ni", "Ni", "Ni"], "cartesian_positions_angstrom": [[-4.525, -7.714, -15.33], [-0.22, -5.669, -15.274], [-2.218, -3.59, -15.238], [-4.155, -1.594, -15.224], [-0.187, -7.575, -14.498], [-2.191, -5.447, -14.4], [0.219, -1.482, -14.398], [-4.156, -3.521, -14.198], [-3.336, -6.623, -13.853], [-1.06, -2.548, -13.762], [-3.031, -0.477, -13.795], [-5.331, -4.624, -13.448], [-0.992, -4.374, -13.187], [-4.931, -0.276, -13.195], [1.1, -6.616, -13.182], [-2.989, -2.31, -13.096], [-1.368, -6.754, -13.092], [-1.157, -0.73, -13.023], [-3.424, -4.932, -12.738], [-5.518, -2.674, -12.688], [-3.196, -0.34, -12.004], [-1.348, -2.712, -11.972], [-0.002, -5.53, -11.927], [-4.657, -8.023, -11.764], [-3.156, -5.413, -10.627], [-4.771, -2.732, -10.602], [-3.146, -0.086, -10.565], [-1.529, -2.718, -10.526], [0.006, -5.466, -10.492], [-4.694, -8.121, -10.367], [-3.192, -3.632, -9.956], [-1.648, -6.348, -9.931], [0.043, -3.628, -9.824], [-4.709, -1.011, -9.826], [-4.647, -6.258, -9.808], [-1.572, -0.916, -9.8], [-1.579, -6.371, -7.96], [-3.143, -3.621, -7.952], [-1.572, -0.908, -7.89], [-0.005, -3.641, -7.891], [-4.713, -0.915, -7.894], [-4.715, -6.342, -7.884], [-3.134, -5.432, -7.324], [-4.71, -2.737, -7.306], [-0.013, -5.458, -7.313], [-1.583, -2.735, -7.308], [-4.709, -8.165, -7.304], [-1.578, -8.166, -7.304], [-3.14, -5.443, -5.442], [-4.718, -2.728, -5.43], [-0.007, -5.452, -5.437], [-1.576, -2.723, -5.434], [-1.574, -8.168, -5.432], [0.0, 0.001, -5.432], [-4.717, -6.352, -4.756], [-0.002, -3.634, -4.753], [-1.576, -6.354, -4.748], [-3.145, -3.632, -4.748], [-4.718, -0.91, -4.751], [-1.573, -0.906, -4.751], [-4.718, -6.356, -2.798], [0.0, -3.632, -2.798], [-1.573, -6.356, -2.798], [-3.145, -3.632, -2.798], [-4.718, -0.908, -2.798], [-1.573, -0.908, -2.798], [-3.145, -5.448, -2.226], [-4.718, -2.724, -2.226], [0.0, -5.448, -2.226], [-1.573, -2.724, -2.226], [-1.573, -8.172, -2.226], [0.0, 0.0, -2.226], [-3.145, -5.448, -0.334], [-4.718, -2.724, -0.334], [0.0, -5.448, -0.334], [-1.573, -2.724, -0.334], [-1.573, -8.172, -0.334], [0.0, 0.0, -0.334], [-4.718, -6.356, 0.334], [0.0, -3.632, 0.334], [-1.573, -6.356, 0.334], [-3.145, -3.632, 0.334], [-4.718, -0.908, 0.334], [-1.573, -0.908, 0.334], [-4.718, -6.356, 2.3], [0.0, -3.632, 2.3], [-1.573, -6.356, 2.3], [-3.145, -3.632, 2.3], [-4.718, -0.908, 2.3], [-1.573, -0.908, 2.3], [-3.145, -5.448, 2.872], [-4.718, -2.724, 2.872], [0.0, -5.448, 2.872], [-1.573, -2.724, 2.872], [-1.573, -8.172, 2.872], [0.0, 0.0, 2.872], [-3.147, -5.446, 4.767], [-4.72, -2.721, 4.766], [-0.002, -5.448, 4.768], [-1.576, -2.723, 4.768], [-1.574, -8.17, 4.769], [-0.002, 0.002, 4.768], [-4.718, -6.354, 5.428], [-0.001, -3.63, 5.426], [-1.574, -6.353, 5.428], [-3.15, -3.63, 5.427], [-4.72, -0.906, 5.429], [-1.574, -0.906, 5.428], [-0.001, -3.631, 7.39], [-4.715, -6.353, 7.395], [-4.719, -0.905, 7.397], [-3.154, -3.631, 7.394], [-1.573, -0.907, 7.397], [-1.574, -6.352, 7.399], [-1.576, -2.729, 7.947], [-1.573, -8.169, 7.954], [0.004, -5.445, 7.957], [-3.148, -5.443, 7.962], [-4.718, -8.165, 7.964], [-4.726, -2.72, 7.966], [-1.59, -2.741, 9.844], [0.004, -5.452, 9.854], [1.564, -8.159, 9.866], [-4.742, -2.707, 9.87], [-1.576, -8.166, 9.866], [-3.146, -5.432, 9.877], [-1.571, -0.93, 10.512], [-1.554, -6.341, 10.526], [-3.168, -3.613, 10.557], [-4.73, -0.896, 10.563], [-0.022, -3.642, 10.577], [-4.714, -6.35, 10.586], [-2.484, -0.05, 12.706], [-2.909, -6.182, 12.708], [-0.53, -2.069, 12.722], [-4.873, -4.116, 12.723], [-3.064, -2.454, 12.88], [-1.09, -4.481, 12.88], [-5.007, -0.434, 12.948], [0.891, -6.535, 12.947], [-1.011, -6.346, 13.409], [-0.604, -0.217, 13.451], [-2.97, -4.298, 13.444], [-4.924, -2.266, 13.487], [-2.236, -7.479, 14.098], [-1.851, -1.36, 14.095], [0.108, -3.407, 14.103], [-4.206, -5.436, 14.11], [-1.827, -3.246, 14.988], [0.134, -5.29, 14.998], [-3.775, -1.213, 15.006], [-4.173, -7.342, 15.012], [-0.374, -7.693, 15.146], [-2.348, -5.649, 15.148], [0.017, -1.569, 15.156], [-4.317, -3.61, 15.163], [-2.311, -7.549, 15.954], [-1.921, -1.419, 15.954], [-4.287, -5.508, 15.958], [0.033, -3.463, 15.957], [-5.115, -0.517, 16.525], [-3.153, -2.561, 16.52], [0.778, -6.648, 16.522], [-1.192, -4.605, 16.518], [-1.169, -6.508, 17.321], [-0.775, -0.378, 17.322], [-3.138, -4.466, 17.321], [-5.105, -2.422, 17.325], [-1.304, -2.782, 17.533], [0.663, -4.828, 17.534], [-3.267, -0.738, 17.537], [-3.661, -6.87, 17.541], [-5.223, -0.605, 18.351], [-3.259, -2.65, 18.341], [0.675, -6.738, 18.351], [-1.292, -4.697, 18.342], [-0.155, -1.732, 18.895], [-4.476, -3.785, 18.891], [-0.543, -7.866, 18.902], [-2.507, -5.831, 18.902], [-2.499, -7.732, 19.711], [-2.111, -1.598, 19.699], [-4.46, -5.697, 19.711], [-0.138, -3.652, 19.694], [-2.629, -4.013, 19.901], [-0.66, -6.064, 19.931], [-4.606, -1.959, 19.917], [1.298, -8.09, 19.946], [-0.254, -1.816, 20.714], [-4.575, -3.89, 20.705], [-0.648, -7.953, 20.739], [-2.63, -5.924, 20.73], [-1.48, -2.963, 21.234], [0.506, -5.052, 21.287], [-3.466, -0.897, 21.281], [-3.859, -7.059, 21.344], [-5.412, -0.764, 22.15], [-3.433, -2.812, 22.039], [0.531, -6.943, 22.175], [-1.449, -4.866, 22.058]]}, "structure_relaxed_in_r2scan": {"lattice_angstrom": [[-6.291, 0.0, 0.0], [1.573, -8.172, 0.0], [0.241, -3.633, 37.47]], "species": ["Ni", "Ni", "Ni", "Ni", "B", "B", "B", "B", "B", "B", "B", "B", "Ni", "Ni", "Ni", "Ni", "Ni", "Ni", "Ni", "Ni", "B", "B", "B", "B", "N", "N", "N", "N", "N", "N", "Ga", "Ga", "Ga", "Ga", "Ga", "Ga", "N", "N", "N", "N", "N", "N", "Al", "Al", "Al", "Al", "Al", "Al", "N", "N", "N", "N", "N", "N", "Ga", "Ga", "Ga", "Ga", "Ga", "Ga", "N", "N", "N", "N", "N", "N", "Al", "Al", "Al", "Al", "Al", "Al", "N", "N", "N", "N", "N", "N", "Ga", "Ga", "Ga", "Ga", "Ga", "Ga", "N", "N", "N", "N", "N", "N", "Al", "Al", "Al", "Al", "Al", "Al", "N", "N", "N", "N", "N", "N", "Ga", "Ga", "Ga", "Ga", "Ga", "Ga", "N", "N", "N", "N", "N", "N", "Al", "Al", "Al", "Al", "Al", "Al", "N", "N", "N", "N", "N", "N", "Ga", "Ga", "Ga", "Ga", "Ga", "Ga", "Ni", "Ni", "Ni", "Ni", "Ni", "Ni", "Ni", "Ni", "B", "B", "B", "B", "B", "B", "B", "B", "Ni", "Ni", "Ni", "Ni", "Ni", "Ni", "Ni", "Ni", "B", "B", "B", "B", "B", "B", "B", "B", "Ni", "Ni", "Ni", "Ni", "Ni", "Ni", "Ni", "Ni", "B", "B", "B", "B", "B", "B", "B", "B", "Ni", "Ni", "Ni", "Ni", "Ni", "Ni", "Ni", "Ni", "B", "B", "B", "B", "B", "B", "B", "B", "Ni", "Ni", "Ni", "Ni"], "cartesian_positions_angstrom": [[-4.511, -7.73, -15.308], [-0.209, -5.68, -15.238], [-2.202, -3.606, -15.23], [-4.149, -1.602, -15.201], [-0.174, -7.586, -14.474], [-2.196, -5.448, -14.386], [0.235, -1.486, -14.388], [-4.155, -3.562, -14.168], [-3.334, -6.636, -13.852], [-1.038, -2.561, -13.802], [-3.016, -0.494, -13.806], [-5.333, -4.637, -13.402], [-1.03, -4.366, -13.166], [-4.913, -0.294, -13.186], [1.1, -6.653, -13.168], [-2.97, -2.345, -13.12], [-1.36, -6.764, -13.06], [-1.163, -0.764, -12.981], [-3.397, -5.0, -12.696], [-5.565, -2.658, -12.648], [-3.181, -0.333, -12.005], [-1.347, -2.705, -11.96], [0.039, -5.489, -11.963], [-4.662, -8.058, -11.771], [-3.16, -5.402, -10.588], [-4.787, -2.73, -10.57], [-3.142, -0.093, -10.555], [-1.529, -2.717, -10.505], [0.011, -5.463, -10.504], [-4.687, -8.117, -10.364], [-3.198, -3.62, -9.957], [-1.638, -6.344, -9.954], [0.032, -3.64, -9.818], [-4.71, -1.002, -9.825], [-4.656, -6.258, -9.811], [-1.563, -0.914, -9.801], [-1.577, -6.371, -7.956], [-3.145, -3.617, -7.933], [-1.57, -0.907, -7.88], [-0.009, -3.643, -7.874], [-4.714, -0.913, -7.881], [-4.718, -6.344, -7.873], [-3.134, -5.431, -7.335], [-4.712, -2.736, -7.309], [-0.015, -5.46, -7.312], [-1.584, -2.733, -7.308], [-4.709, -8.163, -7.303], [-1.577, -8.164, -7.31], [-3.139, -5.443, -5.44], [-4.718, -2.726, -5.423], [-0.007, -5.452, -5.427], [-1.576, -2.721, -5.424], [-1.573, -8.168, -5.427], [0.002, 0.002, -5.423], [-4.715, -6.351, -4.759], [-0.002, -3.633, -4.756], [-1.576, -6.354, -4.75], [-3.145, -3.632, -4.752], [-4.717, -0.909, -4.753], [-1.573, -0.905, -4.753], [-4.718, -6.356, -2.798], [0.0, -3.632, -2.798], [-1.573, -6.356, -2.798], [-3.145, -3.632, -2.798], [-4.718, -0.908, -2.798], [-1.573, -0.908, -2.798], [-3.145, -5.448, -2.226], [-4.718, -2.724, -2.226], [0.0, -5.448, -2.226], [-1.573, -2.724, -2.226], [-1.573, -8.172, -2.226], [0.0, 0.0, -2.226], [-3.145, -5.448, -0.334], [-4.718, -2.724, -0.334], [0.0, -5.448, -0.334], [-1.573, -2.724, -0.334], [-1.573, -8.172, -0.334], [0.0, 0.0, -0.334], [-4.718, -6.356, 0.334], [0.0, -3.632, 0.334], [-1.573, -6.356, 0.334], [-3.145, -3.632, 0.334], [-4.718, -0.908, 0.334], [-1.573, -0.908, 0.334], [-4.718, -6.356, 2.3], [0.0, -3.632, 2.3], [-1.573, -6.356, 2.3], [-3.145, -3.632, 2.3], [-4.718, -0.908, 2.3], [-1.573, -0.908, 2.3], [-3.145, -5.448, 2.872], [-4.718, -2.724, 2.872], [0.0, -5.448, 2.872], [-1.573, -2.724, 2.872], [-1.573, -8.172, 2.872], [0.0, 0.0, 2.872], [-3.154, -5.444, 4.761], [-4.728, -2.718, 4.76], [-0.009, -5.444, 4.762], [-1.582, -2.719, 4.762], [-1.58, -8.166, 4.762], [-0.008, 0.005, 4.762], [-4.727, -6.35, 5.431], [-0.01, -3.628, 5.428], [-1.583, -6.35, 5.433], [-3.157, -3.628, 5.429], [-4.726, -0.902, 5.429], [-1.582, -0.902, 5.43], [-0.021, -3.626, 7.383], [-4.736, -6.345, 7.387], [-4.734, -0.896, 7.386], [-3.17, -3.624, 7.385], [-1.59, -0.9, 7.39], [-1.593, -6.346, 7.394], [-1.596, -2.721, 7.958], [-1.591, -8.162, 7.97], [-0.018, -5.438, 7.971], [-3.168, -5.434, 7.977], [-4.734, -8.158, 7.969], [-4.744, -2.711, 7.967], [-1.618, -2.73, 9.85], [-0.025, -5.437, 9.863], [1.545, -8.147, 9.855], [-4.772, -2.693, 9.852], [-1.599, -8.15, 9.872], [-3.18, -5.409, 9.877], [-1.585, -0.913, 10.533], [-1.591, -6.319, 10.565], [-3.209, -3.588, 10.6], [-4.757, -0.889, 10.585], [-0.042, -3.624, 10.587], [-4.741, -6.342, 10.6], [-2.455, -0.097, 12.722], [-2.875, -6.214, 12.723], [-0.523, -2.101, 12.72], [-4.86, -4.148, 12.71], [-3.065, -2.494, 12.886], [-1.067, -4.527, 12.886], [-4.999, -0.455, 12.962], [0.92, -6.576, 12.963], [-0.98, -6.386, 13.354], [-0.579, -0.251, 13.45], [-2.943, -4.329, 13.389], [-4.911, -2.291, 13.442], [-2.216, -7.514, 14.109], [-1.843, -1.406, 14.1], [0.119, -3.437, 14.094], [-4.188, -5.456, 14.109], [-1.807, -3.267, 14.971], [0.163, -5.309, 14.98], [-3.748, -1.229, 14.996], [-4.14, -7.356, 15.01], [-0.334, -7.713, 15.118], [-2.317, -5.672, 15.126], [0.052, -1.578, 15.116], [-4.294, -3.617, 15.127], [-2.286, -7.568, 15.948], [-1.898, -1.44, 15.95], [-4.266, -5.523, 15.941], [0.054, -3.485, 15.942], [-5.085, -0.53, 16.51], [-3.124, -2.575, 16.504], [0.808, -6.659, 16.508], [-1.16, -4.618, 16.503], [-1.146, -6.524, 17.282], [-0.759, -0.399, 17.291], [-3.114, -4.478, 17.274], [-5.086, -2.438, 17.28], [-1.273, -2.793, 17.54], [0.699, -4.838, 17.541], [-3.239, -0.752, 17.554], [-3.625, -6.879, 17.547], [-5.196, -0.616, 18.333], [-3.229, -2.666, 18.324], [0.699, -6.746, 18.33], [-1.266, -4.709, 18.325], [-0.119, -1.739, 18.874], [-4.438, -3.795, 18.865], [-0.51, -7.87, 18.882], [-2.471, -5.836, 18.885], [-2.473, -7.739, 19.685], [-2.083, -1.608, 19.666], [-4.433, -5.707, 19.678], [-0.112, -3.661, 19.665], [-2.584, -4.016, 19.912], [-0.616, -6.064, 19.929], [-4.552, -1.964, 19.904], [1.34, -8.091, 19.931], [-0.216, -1.815, 20.686], [-4.536, -3.894, 20.675], [-0.612, -7.958, 20.709], [-2.598, -5.927, 20.704], [-1.433, -2.956, 21.215], [0.55, -5.048, 21.26], [-3.423, -0.895, 21.267], [-3.82, -7.055, 21.34], [-5.379, -0.77, 22.105], [-3.394, -2.809, 22.009], [0.559, -6.952, 22.131], [-1.417, -4.875, 22.05]]}}, {"contact_face": "(021)", "contact_strains_percent": [-2.0, -4.5], "area_angstrom2": 51.4, "formula": "Al24B44Ga30N54Ni48", "electron_barrier_eV": 2.26, "hole_barrier_eV": 1.92, "interface_energy_J_per_m2": 1.28, "rough_electron_barrier_at_the_opposite_face_eV": 0.99, "k_mesh": [4, 4, 1], "largest_force_eV_per_angstrom": 0.105, "relaxation_settled": true, "thickest_mixed_layer_angstrom": 0.0, "contact_atoms": 92, "contact_atoms_over_3.6_angstrom_from_the_semiconductors": 63, "structure_from_the_learned_potential": {"lattice_angstrom": [[-6.291, 0.0, 0.0], [1.573, -8.172, 0.0], [-2.188, -1.42, 37.511]], "species": ["Ni", "Ni", "Ni", "Ni", "B", "B", "B", "B", "B", "B", "B", "B", "Ni", "Ni", "Ni", "Ni", "Ni", "Ni", "Ni", "Ni", "B", "B", "B", "B", "N", "N", "N", "N", "N", "N", "Ga", "Ga", "Ga", "Ga", "Ga", "Ga", "N", "N", "N", "N", "N", "N", "Al", "Al", "Al", "Al", "Al", "Al", "N", "N", "N", "N", "N", "N", "Ga", "Ga", "Ga", "Ga", "Ga", "Ga", "N", "N", "N", "N", "N", "N", "Al", "Al", "Al", "Al", "Al", "Al", "N", "N", "N", "N", "N", "N", "Ga", "Ga", "Ga", "Ga", "Ga", "Ga", "N", "N", "N", "N", "N", "N", "Al", "Al", "Al", "Al", "Al", "Al", "N", "N", "N", "N", "N", "N", "Ga", "Ga", "Ga", "Ga", "Ga", "Ga", "N", "N", "N", "N", "N", "N", "Al", "Al", "Al", "Al", "Al", "Al", "N", "N", "N", "N", "N", "N", "Ga", "Ga", "Ga", "Ga", "Ga", "Ga", "Ni", "Ni", "Ni", "Ni", "Ni", "Ni", "Ni", "Ni", "B", "B", "B", "B", "B", "B", "B", "B", "Ni", "Ni", "Ni", "Ni", "Ni", "Ni", "Ni", "Ni", "B", "B", "B", "B", "B", "B", "B", "B", "Ni", "Ni", "Ni", "Ni", "Ni", "Ni", "Ni", "Ni", "B", "B", "B", "B", "B", "B", "B", "B", "Ni", "Ni", "Ni", "Ni", "Ni", "Ni", "Ni", "Ni", "B", "B", "B", "B", "B", "B", "B", "B", "Ni", "Ni", "Ni", "Ni"], "cartesian_positions_angstrom": [[-3.34, -5.91, -15.335], [-1.356, -7.953, -15.28], [-0.931, -1.863, -15.243], [-5.282, -3.859, -15.224], [-1.388, -6.049, -14.503], [-0.958, -0.009, -14.41], [-3.369, -3.971, -14.397], [-5.286, -1.93, -14.2], [-4.53, -7.008, -13.857], [-2.087, -2.904, -13.762], [-0.114, -4.979, -13.79], [-4.112, -0.824, -13.453], [-4.504, -5.18, -13.199], [-2.16, -1.077, -13.191], [-2.677, -7.007, -13.186], [-0.156, -3.142, -13.104], [-0.204, -6.878, -13.106], [-1.983, -4.721, -13.026], [-6.023, -0.52, -12.74], [-3.918, -2.77, -12.692], [0.05, -5.16, -11.998], [-1.798, -2.748, -11.972], [-1.552, -8.063, -11.93], [-3.198, -5.6, -11.774], [0.005, -0.05, -10.614], [-4.664, -2.712, -10.604], [0.003, -5.387, -10.558], [-1.614, -2.739, -10.527], [-1.566, -8.14, -10.497], [-3.168, -5.489, -10.378], [-4.751, -0.937, -9.901], [-1.528, -0.897, -9.883], [0.065, -3.548, -9.888], [-4.769, -6.471, -9.867], [-1.536, -6.336, -9.797], [-3.209, -3.603, -9.801], [0.003, -3.62, -7.933], [-1.575, -0.916, -7.927], [-4.736, -6.366, -7.92], [-4.713, -0.904, -7.922], [-1.558, -6.352, -7.888], [-3.145, -3.638, -7.879], [0.0, -0.011, -7.317], [-4.719, -2.711, -7.306], [-3.144, -0.013, -7.314], [-3.156, -5.456, -7.309], [-1.569, -2.724, -7.31], [0.009, -5.433, -7.302], [-3.15, -5.453, -5.436], [-4.721, -2.721, -5.431], [0.001, -5.441, -5.431], [-1.572, -2.724, -5.435], [-1.572, -8.172, -5.437], [-0.002, -0.001, -5.438], [-4.72, -6.358, -4.75], [-0.0, -3.627, -4.747], [-1.573, -6.356, -4.753], [-3.146, -3.633, -4.754], [-4.719, -0.905, -4.751], [-1.573, -0.908, -4.751], [-4.718, -6.356, -2.798], [0.0, -3.632, -2.798], [-1.573, -6.356, -2.798], [-3.145, -3.632, -2.798], [-4.718, -0.908, -2.798], [-1.573, -0.908, -2.798], [-3.145, -5.448, -2.226], [-4.718, -2.724, -2.226], [0.0, -5.448, -2.226], [-1.573, -2.724, -2.226], [-1.573, -8.172, -2.226], [0.0, 0.0, -2.226], [-3.145, -5.448, -0.334], [-4.718, -2.724, -0.334], [0.0, -5.448, -0.334], [-1.573, -2.724, -0.334], [-1.573, -8.172, -0.334], [0.0, 0.0, -0.334], [-4.718, -6.356, 0.334], [0.0, -3.632, 0.334], [-1.573, -6.356, 0.334], [-3.145, -3.632, 0.334], [-4.718, -0.908, 0.334], [-1.573, -0.908, 0.334], [-4.718, -6.356, 2.3], [0.0, -3.632, 2.3], [-1.573, -6.356, 2.3], [-3.145, -3.632, 2.3], [-4.718, -0.908, 2.3], [-1.573, -0.908, 2.3], [-3.145, -5.448, 2.872], [-4.718, -2.724, 2.872], [0.0, -5.448, 2.872], [-1.573, -2.724, 2.872], [-1.573, -8.172, 2.872], [0.0, 0.0, 2.872], [-3.147, -5.447, 4.769], [-4.717, -2.723, 4.768], [-0.002, -5.449, 4.769], [-1.574, -2.724, 4.77], [-1.574, -8.171, 4.769], [0.001, 0.001, 4.768], [-4.718, -6.355, 5.428], [0.001, -3.632, 5.423], [-1.576, -6.354, 5.428], [-3.147, -3.632, 5.43], [-4.718, -0.908, 5.428], [-1.572, -0.905, 5.422], [-1.568, -0.904, 7.388], [0.005, -3.634, 7.39], [-4.718, -6.357, 7.397], [-1.578, -6.355, 7.399], [-4.716, -0.908, 7.399], [-3.146, -3.633, 7.404], [-1.565, -2.721, 7.943], [-3.14, -0.001, 7.954], [-0.001, -5.449, 7.953], [-4.72, -2.723, 7.962], [-4.716, -8.171, 7.959], [-3.15, -5.45, 7.969], [-1.557, -2.718, 9.836], [-0.01, -5.452, 9.853], [-3.125, -0.004, 9.86], [-4.717, -8.17, 9.866], [-4.732, -2.722, 9.877], [-3.16, -5.451, 9.889], [-3.136, -3.608, 10.522], [-1.585, -6.362, 10.545], [-4.7, -0.89, 10.562], [-1.563, -0.92, 10.559], [-0.022, -3.646, 10.566], [-4.748, -6.358, 10.59], [-6.171, -0.275, 12.649], [-4.208, -2.322, 12.694], [-0.251, -6.384, 12.725], [-2.246, -4.345, 12.752], [-2.096, -8.067, 12.826], [-1.691, -1.927, 12.87], [-4.048, -6.042, 12.941], [0.269, -3.964, 12.959], [-1.779, -0.089, 13.408], [-2.147, -6.228, 13.44], [0.172, -2.116, 13.438], [-4.141, -4.18, 13.441], [-4.862, -0.972, 14.057], [-2.91, -3.018, 14.092], [1.046, -7.139, 14.096], [-0.934, -5.084, 14.121], [-2.93, -1.127, 14.965], [-3.294, -7.275, 14.99], [-0.982, -3.166, 14.993], [-5.284, -5.224, 15.001], [-4.775, -2.812, 15.129], [-0.426, -0.777, 15.14], [-2.802, -4.863, 15.15], [-0.811, -6.911, 15.16], [1.126, -7.062, 15.947], [-4.783, -0.928, 15.938], [-0.858, -5.006, 15.956], [-2.836, -2.957, 15.946], [-3.949, -5.914, 16.514], [-1.977, -7.96, 16.509], [0.369, -3.865, 16.513], [-1.597, -1.823, 16.509], [-0.027, -8.095, 17.316], [0.357, -1.964, 17.309], [-2.001, -6.049, 17.313], [-3.973, -4.003, 17.309], [-1.478, -3.644, 17.532], [0.491, -5.687, 17.528], [-3.44, -1.604, 17.526], [-3.827, -7.735, 17.528], [-3.846, -5.82, 18.334], [-1.874, -7.869, 18.332], [0.476, -3.779, 18.343], [-1.486, -1.741, 18.34], [-2.63, -4.686, 18.893], [-0.66, -6.732, 18.883], [-4.594, -2.652, 18.892], [-0.261, -0.615, 18.886], [1.294, -6.863, 19.685], [-4.594, -0.746, 19.689], [-0.675, -4.818, 19.703], [-2.636, -2.784, 19.7], [-0.14, -2.427, 19.938], [-4.473, -4.452, 19.925], [-2.1, -0.386, 19.908], [-2.504, -6.503, 19.894], [-2.504, -4.596, 20.723], [-0.559, -6.628, 20.697], [-4.487, -2.567, 20.731], [-0.161, -0.531, 20.704], [-1.274, -3.462, 21.336], [0.652, -5.468, 21.28], [-3.24, -1.451, 21.27], [-3.653, -7.555, 21.224], [-3.684, -5.651, 22.052], [-1.698, -7.706, 22.03], [0.628, -3.575, 22.169], [-1.292, -1.583, 22.138]]}, "structure_relaxed_in_r2scan": {"lattice_angstrom": [[-6.291, 0.0, 0.0], [1.573, -8.172, 0.0], [-2.237, -1.42, 37.476]], "species": ["Ni", "Ni", "Ni", "Ni", "B", "B", "B", "B", "B", "B", "B", "B", "Ni", "Ni", "Ni", "Ni", "Ni", "Ni", "Ni", "Ni", "B", "B", "B", "B", "N", "N", "N", "N", "N", "N", "Ga", "Ga", "Ga", "Ga", "Ga", "Ga", "N", "N", "N", "N", "N", "N", "Al", "Al", "Al", "Al", "Al", "Al", "N", "N", "N", "N", "N", "N", "Ga", "Ga", "Ga", "Ga", "Ga", "Ga", "N", "N", "N", "N", "N", "N", "Al", "Al", "Al", "Al", "Al", "Al", "N", "N", "N", "N", "N", "N", "Ga", "Ga", "Ga", "Ga", "Ga", "Ga", "N", "N", "N", "N", "N", "N", "Al", "Al", "Al", "Al", "Al", "Al", "N", "N", "N", "N", "N", "N", "Ga", "Ga", "Ga", "Ga", "Ga", "Ga", "N", "N", "N", "N", "N", "N", "Al", "Al", "Al", "Al", "Al", "Al", "N", "N", "N", "N", "N", "N", "Ga", "Ga", "Ga", "Ga", "Ga", "Ga", "Ni", "Ni", "Ni", "Ni", "Ni", "Ni", "Ni", "Ni", "B", "B", "B", "B", "B", "B", "B", "B", "Ni", "Ni", "Ni", "Ni", "Ni", "Ni", "Ni", "Ni", "B", "B", "B", "B", "B", "B", "B", "B", "Ni", "Ni", "Ni", "Ni", "Ni", "Ni", "Ni", "Ni", "B", "B", "B", "B", "B", "B", "B", "B", "Ni", "Ni", "Ni", "Ni", "Ni", "Ni", "Ni", "Ni", "B", "B", "B", "B", "B", "B", "B", "B", "Ni", "Ni", "Ni", "Ni"], "cartesian_positions_angstrom": [[-3.358, -5.895, -15.311], [-1.367, -7.945, -15.242], [-0.945, -1.848, -15.234], [-5.29, -3.852, -15.206], [-1.406, -6.038, -14.482], [-0.952, -0.009, -14.394], [-3.384, -3.966, -14.389], [-5.282, -1.886, -14.167], [-4.531, -6.993, -13.859], [-2.107, -2.891, -13.806], [-0.135, -4.958, -13.81], [-4.111, -0.809, -13.39], [-4.531, -5.162, -13.189], [-2.123, -1.085, -13.172], [-2.68, -6.966, -13.168], [-0.175, -3.109, -13.124], [-0.22, -6.866, -13.077], [-1.984, -4.686, -12.988], [-6.055, -0.453, -12.696], [-3.874, -2.79, -12.653], [0.037, -5.164, -12.004], [-1.791, -2.734, -11.964], [-1.595, -8.114, -11.966], [-3.207, -5.538, -11.777], [0.006, -0.052, -10.573], [-4.653, -2.712, -10.567], [-0.003, -5.378, -10.55], [-1.613, -2.733, -10.506], [-1.575, -8.145, -10.507], [-3.177, -5.485, -10.372], [-4.745, -0.933, -9.894], [-1.542, -0.892, -9.889], [0.065, -3.541, -9.891], [-4.775, -6.463, -9.872], [-1.543, -6.344, -9.819], [-3.196, -3.604, -9.793], [0.004, -3.62, -7.918], [-1.579, -0.916, -7.913], [-4.738, -6.364, -7.91], [-4.712, -0.906, -7.9], [-1.56, -6.355, -7.893], [-3.141, -3.641, -7.86], [-0.002, -0.011, -7.323], [-4.717, -2.713, -7.308], [-3.144, -0.011, -7.314], [-3.155, -5.459, -7.314], [-1.568, -2.722, -7.309], [0.005, -5.433, -7.31], [-3.148, -5.455, -5.429], [-4.719, -2.722, -5.422], [0.0, -5.442, -5.427], [-1.57, -2.723, -5.424], [-1.571, -8.171, -5.427], [-0.002, -0.001, -5.432], [-4.721, -6.359, -4.754], [0.001, -3.628, -4.75], [-1.572, -6.356, -4.755], [-3.145, -3.634, -4.758], [-4.718, -0.905, -4.756], [-1.572, -0.907, -4.754], [-4.718, -6.356, -2.798], [0.0, -3.632, -2.798], [-1.573, -6.356, -2.798], [-3.145, -3.632, -2.798], [-4.718, -0.908, -2.798], [-1.573, -0.908, -2.798], [-3.145, -5.448, -2.226], [-4.718, -2.724, -2.226], [0.0, -5.448, -2.226], [-1.573, -2.724, -2.226], [-1.573, -8.172, -2.226], [0.0, 0.0, -2.226], [-3.145, -5.448, -0.334], [-4.718, -2.724, -0.334], [0.0, -5.448, -0.334], [-1.573, -2.724, -0.334], [-1.573, -8.172, -0.334], [0.0, 0.0, -0.334], [-4.718, -6.356, 0.334], [0.0, -3.632, 0.334], [-1.573, -6.356, 0.334], [-3.145, -3.632, 0.334], [-4.718, -0.908, 0.334], [-1.573, -0.908, 0.334], [-4.718, -6.356, 2.3], [0.0, -3.632, 2.3], [-1.573, -6.356, 2.3], [-3.145, -3.632, 2.3], [-4.718, -0.908, 2.3], [-1.573, -0.908, 2.3], [-3.145, -5.448, 2.872], [-4.718, -2.724, 2.872], [0.0, -5.448, 2.872], [-1.573, -2.724, 2.872], [-1.573, -8.172, 2.872], [0.0, 0.0, 2.872], [-3.135, -5.454, 4.762], [-4.706, -2.73, 4.761], [0.01, -5.456, 4.762], [-1.562, -2.732, 4.762], [-1.562, -8.177, 4.761], [0.012, -0.006, 4.76], [-4.706, -6.363, 5.431], [0.014, -3.64, 5.428], [-1.563, -6.362, 5.431], [-3.134, -3.641, 5.433], [-4.706, -0.916, 5.429], [-1.56, -0.915, 5.424], [-1.545, -0.924, 7.378], [0.03, -3.651, 7.384], [-4.694, -6.373, 7.389], [-1.551, -6.371, 7.39], [-4.692, -0.925, 7.387], [-3.12, -3.651, 7.394], [-1.539, -2.74, 7.956], [-3.115, -0.018, 7.96], [0.026, -5.466, 7.968], [-4.692, -2.739, 7.972], [-4.692, -8.189, 7.964], [-3.123, -5.468, 7.982], [-1.515, -2.75, 9.838], [0.035, -5.472, 9.859], [-3.084, -0.031, 9.849], [-4.677, -8.194, 9.856], [-4.682, -2.744, 9.872], [-3.115, -5.48, 9.887], [-3.092, -3.636, 10.549], [-1.538, -6.395, 10.57], [-4.659, -0.91, 10.564], [-1.522, -0.949, 10.577], [0.032, -3.661, 10.596], [-4.701, -6.384, 10.606], [-6.219, -0.222, 12.641], [-4.227, -2.283, 12.704], [-0.297, -6.342, 12.733], [-2.269, -4.295, 12.78], [-2.14, -8.006, 12.837], [-1.721, -1.869, 12.88], [-4.075, -6.005, 12.966], [0.258, -3.922, 12.984], [-1.826, -0.038, 13.389], [-2.179, -6.18, 13.451], [0.138, -2.072, 13.398], [-4.167, -4.146, 13.445], [-4.895, -0.933, 14.056], [-2.929, -2.966, 14.104], [1.019, -7.102, 14.11], [-0.945, -5.035, 14.137], [-2.964, -1.095, 14.958], [-3.328, -7.25, 14.997], [-1.017, -3.14, 14.991], [-5.32, -5.201, 15.003], [-4.816, -2.794, 15.103], [-0.465, -0.756, 15.112], [-2.845, -4.837, 15.134], [-0.854, -6.882, 15.144], [1.098, -7.033, 15.945], [-4.812, -0.9, 15.931], [-0.889, -4.978, 15.96], [-2.866, -2.922, 15.945], [-3.99, -5.894, 16.518], [-2.016, -7.939, 16.506], [0.334, -3.84, 16.505], [-1.633, -1.795, 16.498], [-0.059, -8.068, 17.279], [0.332, -1.94, 17.281], [-2.032, -6.025, 17.286], [-4.0, -3.979, 17.282], [-1.518, -3.623, 17.548], [0.443, -5.664, 17.548], [-3.478, -1.585, 17.548], [-3.873, -7.72, 17.539], [-3.88, -5.798, 18.33], [-1.913, -7.843, 18.324], [0.446, -3.759, 18.332], [-1.522, -1.715, 18.327], [-2.675, -4.669, 18.886], [-0.708, -6.712, 18.869], [-4.633, -2.637, 18.881], [-0.306, -0.597, 18.874], [1.257, -6.846, 19.665], [-4.631, -0.726, 19.666], [-0.714, -4.799, 19.682], [-2.67, -2.767, 19.684], [-0.193, -2.416, 19.928], [-4.531, -4.442, 19.931], [-2.162, -0.371, 19.906], [-2.56, -6.49, 19.914], [-2.546, -4.578, 20.706], [-0.608, -6.614, 20.678], [-4.533, -2.549, 20.708], [-0.208, -0.52, 20.686], [-1.322, -3.451, 21.342], [0.598, -5.459, 21.262], [-3.296, -1.44, 21.266], [-3.712, -7.552, 21.214], [-3.728, -5.63, 22.051], [-1.75, -7.699, 22.008], [0.59, -3.556, 22.132], [-1.339, -1.568, 22.102]]}}, {"contact_face": "(021)", "contact_strains_percent": [0.3, -6.6], "area_angstrom2": 51.4, "formula": "Al24B44Ga30N54Ni48", "electron_barrier_eV": 2.49, "hole_barrier_eV": 1.69, "interface_energy_J_per_m2": 1.3, "rough_electron_barrier_at_the_opposite_face_eV": 1.14, "k_mesh": [6, 4, 1], "largest_force_eV_per_angstrom": 0.114, "relaxation_settled": true, "thickest_mixed_layer_angstrom": 0.0, "contact_atoms": 92, "contact_atoms_over_3.6_angstrom_from_the_semiconductors": 64, "structure_from_the_learned_potential": {"lattice_angstrom": [[0.0, 5.448, 0.0], [-9.436, 0.0, 0.0], [-1.987, -1.699, 37.66]], "species": ["Ni", "Ni", "Ni", "Ni", "B", "B", "B", "B", "B", "B", "B", "B", "Ni", "Ni", "Ni", "Ni", "Ni", "Ni", "Ni", "Ni", "B", "B", "B", "B", "N", "N", "N", "N", "N", "N", "Ga", "Ga", "Ga", "Ga", "Ga", "Ga", "N", "N", "N", "N", "N", "N", "Al", "Al", "Al", "Al", "Al", "Al", "N", "N", "N", "N", "N", "N", "Ga", "Ga", "Ga", "Ga", "Ga", "Ga", "N", "N", "N", "N", "N", "N", "Al", "Al", "Al", "Al", "Al", "Al", "N", "N", "N", "N", "N", "N", "Ga", "Ga", "Ga", "Ga", "Ga", "Ga", "N", "N", "N", "N", "N", "N", "Al", "Al", "Al", "Al", "Al", "Al", "N", "N", "N", "N", "N", "N", "Ga", "Ga", "Ga", "Ga", "Ga", "Ga", "N", "N", "N", "N", "N", "N", "Al", "Al", "Al", "Al", "Al", "Al", "N", "N", "N", "N", "N", "N", "Ga", "Ga", "Ga", "Ga", "Ga", "Ga", "Ni", "Ni", "Ni", "Ni", "Ni", "Ni", "Ni", "Ni", "B", "B", "B", "B", "B", "B", "B", "B", "Ni", "Ni", "Ni", "Ni", "Ni", "Ni", "Ni", "Ni", "B", "B", "B", "B", "B", "B", "B", "B", "Ni", "Ni", "Ni", "Ni", "Ni", "Ni", "Ni", "Ni", "B", "B", "B", "B", "B", "B", "B", "B", "Ni", "Ni", "Ni", "Ni", "Ni", "Ni", "Ni", "Ni", "B", "B", "B", "B", "B", "B", "B", "B", "Ni", "Ni", "Ni", "Ni"], "cartesian_positions_angstrom": [[-1.352, 2.057, -15.382], [-6.071, 0.665, -15.375], [-1.321, 4.804, -15.351], [-6.04, 3.373, -15.351], [-2.712, 3.518, -14.458], [-7.43, 4.654, -14.456], [-2.688, 0.597, -14.44], [-7.402, 2.127, -14.434], [-9.082, 2.121, -13.877], [-4.368, 0.596, -13.878], [-4.412, 3.359, -13.815], [-9.127, 4.812, -13.807], [-1.005, 3.468, -13.305], [-5.725, 4.695, -13.289], [-0.994, 0.839, -13.23], [-5.705, 1.884, -13.231], [-3.099, 2.052, -13.094], [-7.807, 0.668, -13.085], [-3.245, 4.687, -12.711], [-7.958, 3.476, -12.706], [-9.342, 5.09, -12.018], [-4.638, 3.095, -12.018], [-1.612, 2.441, -11.822], [-6.364, 0.212, -11.785], [-9.432, 5.347, -10.577], [-7.871, 2.768, -10.598], [-4.717, 2.825, -10.574], [-3.159, 5.4, -10.598], [-1.562, 2.631, -10.435], [-6.294, 0.081, -10.393], [-9.334, 1.772, -9.9], [-3.201, 1.724, -9.887], [-1.631, 4.535, -9.879], [-6.326, 1.957, -9.864], [-4.666, 4.604, -9.801], [-7.877, 4.48, -9.8], [-9.422, 1.791, -7.94], [-3.166, 1.809, -7.934], [-1.57, 4.53, -7.927], [-6.282, 1.843, -7.916], [-7.863, 4.545, -7.88], [-4.723, 4.546, -7.878], [-1.571, 2.708, -7.348], [-7.866, 2.72, -7.3], [-6.292, 0.02, -7.305], [-3.14, 5.446, -7.302], [-0.007, 5.441, -7.303], [-4.716, 2.729, -7.294], [-6.293, 5.456, -5.431], [-7.868, 2.723, -5.429], [-3.142, 5.449, -5.431], [-4.716, 2.725, -5.425], [-0.006, -0.001, -5.432], [-1.573, 2.719, -5.46], [-7.865, 4.543, -4.751], [-9.442, 1.815, -4.752], [-4.719, 4.545, -4.75], [-6.292, 1.82, -4.746], [-1.574, 4.532, -4.753], [-3.141, 1.817, -4.751], [-7.864, 4.54, -2.798], [-9.436, 1.816, -2.798], [-4.718, 4.54, -2.798], [-6.291, 1.816, -2.798], [-1.573, 4.54, -2.798], [-3.145, 1.816, -2.798], [-6.291, 5.448, -2.226], [-7.864, 2.724, -2.226], [-3.145, 5.448, -2.226], [-4.718, 2.724, -2.226], [0.0, 0.0, -2.226], [-1.573, 2.724, -2.226], [-6.291, 5.448, -0.334], [-7.864, 2.724, -0.334], [-3.145, 5.448, -0.334], [-4.718, 2.724, -0.334], [0.0, 0.0, -0.334], [-1.573, 2.724, -0.334], [-7.864, 4.54, 0.334], [-9.436, 1.816, 0.334], [-4.718, 4.54, 0.334], [-6.291, 1.816, 0.334], [-1.573, 4.54, 0.334], [-3.145, 1.816, 0.334], [-7.864, 4.54, 2.3], [-9.436, 1.816, 2.3], [-4.718, 4.54, 2.3], [-6.291, 1.816, 2.3], [-1.573, 4.54, 2.3], [-3.145, 1.816, 2.3], [-6.291, 5.448, 2.872], [-7.864, 2.724, 2.872], [-3.145, 5.448, 2.872], [-4.718, 2.724, 2.872], [0.0, 0.0, 2.872], [-1.573, 2.724, 2.872], [-6.294, 5.448, 4.767], [-7.862, 2.726, 4.768], [-3.149, 5.449, 4.767], [-4.721, 2.724, 4.77], [0.002, -0.001, 4.769], [-1.574, 2.723, 4.767], [-7.862, 4.54, 5.435], [-9.434, 1.818, 5.423], [-4.722, 4.542, 5.426], [-6.293, 1.814, 5.43], [-1.574, 4.54, 5.42], [-3.147, 1.817, 5.429], [-1.574, 4.539, 7.384], [-9.429, 1.82, 7.388], [-4.724, 4.542, 7.393], [-6.293, 1.81, 7.4], [-3.147, 1.816, 7.402], [-7.86, 4.538, 7.411], [-0.006, 0.005, 7.945], [-1.563, 2.725, 7.95], [-3.149, 5.438, 7.951], [-4.728, 2.729, 7.953], [-7.86, 2.718, 7.967], [-6.286, 0.0, 7.984], [-0.022, 0.014, 9.836], [-1.556, 2.724, 9.851], [-4.737, 2.733, 9.852], [-3.15, 5.434, 9.855], [-7.852, 2.711, 9.884], [-6.291, 5.446, 9.905], [-3.15, 1.824, 10.452], [-7.903, 4.547, 10.518], [-1.571, 4.537, 10.54], [0.004, 1.811, 10.586], [-6.271, 1.813, 10.595], [-4.716, 4.532, 10.627], [-7.896, 3.103, 12.676], [-3.152, 4.422, 12.702], [-7.899, 0.326, 12.749], [-3.162, 1.721, 12.841], [-5.328, 3.091, 12.878], [-5.316, 0.346, 12.894], [-0.64, 4.429, 12.923], [-0.604, 1.711, 12.968], [-6.626, 1.723, 13.481], [-6.624, 4.433, 13.514], [-1.903, 0.335, 13.545], [-1.9, 3.083, 13.561], [-8.387, 4.417, 14.129], [-8.372, 1.732, 14.126], [-3.669, 0.316, 14.143], [-3.67, 3.109, 14.149], [-5.008, 1.718, 14.998], [-5.028, 4.434, 15.028], [-0.291, 0.341, 15.042], [-0.302, 3.082, 15.055], [-7.137, 3.075, 15.188], [-7.134, 0.353, 15.184], [-2.428, 4.438, 15.217], [-2.419, 1.711, 15.221], [-8.501, 1.711, 16.002], [-8.496, 4.435, 16.009], [-3.794, 3.073, 16.016], [-3.796, 0.351, 16.012], [-0.793, 1.707, 16.572], [-0.793, 4.437, 16.575], [-5.515, 3.066, 16.559], [-5.516, 0.356, 16.556], [-6.893, 1.71, 17.358], [-6.888, 4.436, 17.354], [-2.176, 3.073, 17.371], [-2.177, 0.349, 17.37], [-4.295, 1.71, 17.588], [-4.298, 4.436, 17.592], [-9.007, 3.072, 17.588], [-9.005, 0.348, 17.585], [-0.959, 1.709, 18.402], [-0.959, 4.433, 18.402], [-5.681, 3.069, 18.396], [-5.68, 0.351, 18.397], [-2.669, 1.709, 18.942], [-2.671, 4.434, 18.941], [-7.388, 3.07, 18.937], [-7.388, 0.344, 18.938], [-8.773, 1.704, 19.745], [-8.775, 4.432, 19.75], [-4.057, 3.073, 19.746], [-4.06, 0.348, 19.751], [-6.177, 1.707, 19.984], [-6.173, 4.434, 19.971], [-1.456, 3.072, 19.984], [-1.454, 0.344, 19.974], [-2.844, 1.712, 20.764], [-2.83, 4.439, 20.771], [-7.562, 3.066, 20.762], [-7.548, 0.336, 20.772], [-4.562, 1.728, 21.336], [-4.561, 4.429, 21.326], [-9.28, 3.047, 21.336], [-9.277, 0.344, 21.329], [-1.216, 1.695, 22.134], [-1.188, 4.434, 22.158], [-5.936, 3.078, 22.133], [-5.907, 0.339, 22.152]]}, "structure_relaxed_in_r2scan": {"lattice_angstrom": [[0.0, 5.448, 0.0], [-9.436, 0.0, 0.0], [-2.038, -1.699, 37.656]], "species": ["Ni", "Ni", "Ni", "Ni", "B", "B", "B", "B", "B", "B", "B", "B", "Ni", "Ni", "Ni", "Ni", "Ni", "Ni", "Ni", "Ni", "B", "B", "B", "B", "N", "N", "N", "N", "N", "N", "Ga", "Ga", "Ga", "Ga", "Ga", "Ga", "N", "N", "N", "N", "N", "N", "Al", "Al", "Al", "Al", "Al", "Al", "N", "N", "N", "N", "N", "N", "Ga", "Ga", "Ga", "Ga", "Ga", "Ga", "N", "N", "N", "N", "N", "N", "Al", "Al", "Al", "Al", "Al", "Al", "N", "N", "N", "N", "N", "N", "Ga", "Ga", "Ga", "Ga", "Ga", "Ga", "N", "N", "N", "N", "N", "N", "Al", "Al", "Al", "Al", "Al", "Al", "N", "N", "N", "N", "N", "N", "Ga", "Ga", "Ga", "Ga", "Ga", "Ga", "N", "N", "N", "N", "N", "N", "Al", "Al", "Al", "Al", "Al", "Al", "N", "N", "N", "N", "N", "N", "Ga", "Ga", "Ga", "Ga", "Ga", "Ga", "Ni", "Ni", "Ni", "Ni", "Ni", "Ni", "Ni", "Ni", "B", "B", "B", "B", "B", "B", "B", "B", "Ni", "Ni", "Ni", "Ni", "Ni", "Ni", "Ni", "Ni", "B", "B", "B", "B", "B", "B", "B", "B", "Ni", "Ni", "Ni", "Ni", "Ni", "Ni", "Ni", "Ni", "B", "B", "B", "B", "B", "B", "B", "B", "Ni", "Ni", "Ni", "Ni", "Ni", "Ni", "Ni", "Ni", "B", "B", "B", "B", "B", "B", "B", "B", "Ni", "Ni", "Ni", "Ni"], "cartesian_positions_angstrom": [[-1.32, 2.066, -15.364], [-6.036, 0.654, -15.362], [-1.287, 4.798, -15.341], [-6.005, 3.379, -15.34], [-2.691, 3.515, -14.456], [-7.407, 4.664, -14.458], [-2.652, 0.604, -14.418], [-7.367, 2.114, -14.415], [-9.063, 2.124, -13.867], [-4.348, 0.591, -13.868], [-4.408, 3.373, -13.838], [-9.127, 4.805, -13.838], [-1.005, 3.474, -13.283], [-5.725, 4.697, -13.271], [-0.976, 0.832, -13.232], [-5.687, 1.894, -13.237], [-3.099, 2.068, -13.074], [-7.809, 0.648, -13.065], [-3.26, 4.677, -12.699], [-7.973, 3.496, -12.711], [-9.354, 5.065, -12.026], [-4.636, 3.093, -12.023], [-1.654, 2.481, -11.819], [-6.388, 0.191, -11.787], [-9.44, 5.344, -10.566], [-7.87, 2.78, -10.559], [-4.716, 2.824, -10.558], [-3.156, 5.388, -10.553], [-1.566, 2.632, -10.42], [-6.299, 0.079, -10.384], [-9.339, 1.77, -9.916], [-3.206, 1.722, -9.901], [-1.625, 4.528, -9.871], [-6.324, 1.956, -9.875], [-4.675, 4.596, -9.802], [-7.881, 4.495, -9.798], [-9.426, 1.791, -7.929], [-3.167, 1.81, -7.92], [-1.57, 4.529, -7.903], [-6.283, 1.841, -7.902], [-7.866, 4.55, -7.859], [-4.728, 4.546, -7.859], [-1.573, 2.706, -7.351], [-7.868, 2.72, -7.315], [-6.293, 0.022, -7.306], [-3.143, 5.447, -7.314], [-0.008, 5.443, -7.306], [-4.718, 2.728, -7.301], [-6.293, 5.456, -5.418], [-7.868, 2.722, -5.425], [-3.142, 5.448, -5.425], [-4.716, 2.724, -5.415], [-0.006, -0.001, -5.42], [-1.573, 2.718, -5.448], [-7.865, 4.541, -4.758], [-9.441, 1.815, -4.757], [-4.718, 4.544, -4.757], [-6.293, 1.821, -4.751], [-1.574, 4.531, -4.76], [-3.141, 1.815, -4.757], [-7.864, 4.54, -2.798], [-9.436, 1.816, -2.798], [-4.718, 4.54, -2.798], [-6.291, 1.816, -2.798], [-1.573, 4.54, -2.798], [-3.145, 1.816, -2.798], [-6.291, 5.448, -2.226], [-7.864, 2.724, -2.226], [-3.145, 5.448, -2.226], [-4.718, 2.724, -2.226], [0.0, 0.0, -2.226], [-1.573, 2.724, -2.226], [-6.291, 5.448, -0.334], [-7.864, 2.724, -0.334], [-3.145, 5.448, -0.334], [-4.718, 2.724, -0.334], [0.0, 0.0, -0.334], [-1.573, 2.724, -0.334], [-7.864, 4.54, 0.334], [-9.436, 1.816, 0.334], [-4.718, 4.54, 0.334], [-6.291, 1.816, 0.334], [-1.573, 4.54, 0.334], [-3.145, 1.816, 0.334], [-7.864, 4.54, 2.3], [-9.436, 1.816, 2.3], [-4.718, 4.54, 2.3], [-6.291, 1.816, 2.3], [-1.573, 4.54, 2.3], [-3.145, 1.816, 2.3], [-6.291, 5.448, 2.872], [-7.864, 2.724, 2.872], [-3.145, 5.448, 2.872], [-4.718, 2.724, 2.872], [0.0, 0.0, 2.872], [-1.573, 2.724, 2.872], [-6.292, 5.451, 4.757], [-7.861, 2.729, 4.758], [-3.147, 5.451, 4.757], [-4.719, 2.726, 4.76], [0.004, 0.002, 4.758], [-1.573, 2.724, 4.757], [-7.86, 4.543, 5.44], [-9.432, 1.82, 5.428], [-4.721, 4.544, 5.431], [-6.293, 1.817, 5.434], [-1.573, 4.542, 5.425], [-3.146, 1.818, 5.435], [-1.573, 4.544, 7.371], [-9.428, 1.824, 7.377], [-4.723, 4.548, 7.381], [-6.294, 1.818, 7.386], [-3.147, 1.82, 7.391], [-7.859, 4.546, 7.398], [-0.006, 0.01, 7.961], [-1.562, 2.731, 7.962], [-3.146, 5.442, 7.966], [-4.729, 2.736, 7.962], [-7.86, 2.728, 7.981], [-6.285, 0.01, 7.994], [-0.02, 0.02, 9.838], [-1.551, 2.734, 9.841], [-4.735, 2.748, 9.843], [-3.146, 5.442, 9.852], [-7.85, 2.728, 9.878], [-6.284, 5.464, 9.896], [-3.145, 1.837, 10.472], [-7.895, 4.565, 10.551], [-1.567, 4.538, 10.584], [0.005, 1.821, 10.609], [-6.269, 1.834, 10.622], [-4.714, 4.544, 10.645], [-7.874, 3.095, 12.667], [-3.121, 4.414, 12.691], [-7.878, 0.315, 12.748], [-3.155, 1.715, 12.838], [-5.323, 3.085, 12.871], [-5.304, 0.321, 12.898], [-0.632, 4.422, 12.916], [-0.585, 1.712, 12.977], [-6.616, 1.711, 13.482], [-6.626, 4.418, 13.537], [-1.893, 0.333, 13.549], [-1.895, 3.077, 13.563], [-8.397, 4.409, 14.13], [-8.366, 1.721, 14.132], [-3.666, 0.307, 14.145], [-3.678, 3.106, 14.144], [-5.005, 1.713, 14.981], [-5.032, 4.421, 15.032], [-0.295, 0.335, 15.045], [-0.303, 3.077, 15.057], [-7.13, 3.069, 15.171], [-7.127, 0.34, 15.164], [-2.425, 4.43, 15.2], [-2.418, 1.708, 15.206], [-8.503, 1.708, 15.997], [-8.5, 4.428, 16.005], [-3.794, 3.066, 16.012], [-3.798, 0.346, 16.007], [-0.793, 1.704, 16.562], [-0.793, 4.432, 16.572], [-5.512, 3.059, 16.553], [-5.513, 0.354, 16.551], [-6.893, 1.706, 17.334], [-6.888, 4.431, 17.331], [-2.171, 3.064, 17.348], [-2.176, 0.348, 17.358], [-4.295, 1.709, 17.603], [-4.296, 4.43, 17.603], [-9.005, 3.065, 17.603], [-9.002, 0.345, 17.592], [-0.959, 1.706, 18.41], [-0.96, 4.429, 18.405], [-5.682, 3.068, 18.4], [-5.679, 0.346, 18.394], [-2.674, 1.71, 18.94], [-2.674, 4.43, 18.938], [-7.391, 3.067, 18.932], [-7.391, 0.343, 18.933], [-8.779, 1.697, 19.743], [-8.783, 4.431, 19.752], [-4.062, 3.074, 19.749], [-4.065, 0.348, 19.758], [-6.184, 1.704, 19.992], [-6.178, 4.434, 19.976], [-1.46, 3.069, 20.001], [-1.457, 0.342, 19.983], [-2.848, 1.711, 20.769], [-2.835, 4.443, 20.782], [-7.566, 3.065, 20.764], [-7.552, 0.332, 20.782], [-4.57, 1.73, 21.338], [-4.564, 4.43, 21.343], [-9.286, 3.044, 21.336], [-9.279, 0.346, 21.346], [-1.228, 1.687, 22.143], [-1.203, 4.442, 22.173], [-5.944, 3.087, 22.132], [-5.923, 0.335, 22.171]]}}, {"contact_face": "(130)", "contact_strains_percent": [6.1, -4.4], "area_angstrom2": 34.3, "formula": "Al16B28Ga20N36Ni28", "electron_barrier_eV": 2.03, "hole_barrier_eV": 2.15, "interface_energy_J_per_m2": 1.24, "rough_electron_barrier_at_the_opposite_face_eV": 0.15, "k_mesh": [6, 6, 1], "largest_force_eV_per_angstrom": 0.093, "relaxation_settled": true, "thickest_mixed_layer_angstrom": 0.0, "contact_atoms": 56, "contact_atoms_over_3.6_angstrom_from_the_semiconductors": 38, "structure_from_the_learned_potential": {"lattice_angstrom": [[6.291, 0.0, 0.0], [-3.145, 5.448, 0.0], [-3.143, 0.315, 36.578]], "species": ["B", "B", "Ni", "Ni", "Ni", "Ni", "B", "B", "Ni", "Ni", "Ni", "Ni", "B", "B", "B", "B", "B", "B", "N", "N", "N", "N", "Ga", "Ga", "Ga", "Ga", "N", "N", "N", "N", "Al", "Al", "Al", "Al", "N", "N", "N", "N", "Ga", "Ga", "Ga", "Ga", "N", "N", "N", "N", "Al", "Al", "Al", "Al", "N", "N", "N", "N", "Ga", "Ga", "Ga", "Ga", "N", "N", "N", "N", "Al", "Al", "Al", "Al", "N", "N", "N", "N", "Ga", "Ga", "Ga", "Ga", "N", "N", "N", "N", "Al", "Al", "Al", "Al", "N", "N", "N", "N", "Ga", "Ga", "Ga", "Ga", "Ni", "Ni", "Ni", "Ni", "B", "B", "B", "B", "Ni", "Ni", "Ni", "Ni", "B", "B", "B", "B", "Ni", "Ni", "Ni", "Ni", "B", "B", "B", "B", "Ni", "Ni", "Ni", "Ni", "B", "B", "B", "B", "Ni", "Ni", "Ni", "Ni", "B", "B"], "cartesian_positions_angstrom": [[4.718, 1.228, -15.276], [1.573, 1.228, -15.277], [-1.572, 3.305, -15.045], [1.573, 3.305, -15.044], [3.147, 5.319, -14.775], [0.001, 5.319, -14.775], [-0.0, 1.892, -14.53], [3.145, 1.892, -14.53], [1.572, 1.227, -13.196], [4.717, 1.225, -13.195], [3.147, 3.31, -13.074], [-0.001, 3.31, -13.074], [-1.574, 4.659, -12.986], [1.572, 4.658, -12.986], [-0.002, 5.267, -12.157], [3.144, 5.267, -12.157], [1.573, 2.821, -11.913], [-1.572, 2.818, -11.912], [0.0, 5.44, -10.613], [3.146, 5.44, -10.613], [1.573, 2.742, -10.466], [-1.573, 2.742, -10.465], [3.145, 1.784, -9.866], [0.0, 1.784, -9.866], [1.573, 4.587, -9.849], [-1.572, 4.586, -9.849], [3.146, 1.804, -7.928], [0.0, 1.804, -7.928], [1.573, 4.55, -7.916], [-1.572, 4.55, -7.916], [4.718, 2.722, -7.319], [1.573, 2.722, -7.318], [3.146, 0.001, -7.292], [3.146, 5.449, -7.292], [-0.001, 0.001, -5.43], [-1.574, 2.725, -5.447], [3.144, 0.001, -5.43], [1.572, 2.725, -5.447], [1.572, 4.539, -4.745], [3.145, 1.82, -4.748], [-1.574, 4.539, -4.745], [-0.001, 1.82, -4.748], [1.573, 4.54, -2.798], [3.145, 1.816, -2.798], [-1.573, 4.54, -2.798], [0.0, 1.816, -2.798], [0.0, 0.0, -2.226], [-1.573, 2.724, -2.226], [3.145, 0.0, -2.226], [1.573, 2.724, -2.226], [0.0, 0.0, -0.334], [-1.573, 2.724, -0.334], [3.145, 0.0, -0.334], [1.573, 2.724, -0.334], [1.573, 4.54, 0.334], [3.145, 1.816, 0.334], [-1.573, 4.54, 0.334], [0.0, 1.816, 0.334], [1.573, 4.54, 2.3], [3.145, 1.816, 2.3], [-1.573, 4.54, 2.3], [0.0, 1.816, 2.3], [0.0, 0.0, 2.872], [-1.573, 2.724, 2.872], [3.145, 0.0, 2.872], [1.573, 2.724, 2.872], [-0.001, -0.002, 4.772], [-1.574, 2.725, 4.772], [3.144, -0.001, 4.772], [1.572, 2.725, 4.772], [1.572, 4.541, 5.425], [3.144, 1.815, 5.42], [-1.574, 4.54, 5.425], [-0.001, 1.815, 5.42], [0.0, 1.813, 7.394], [3.146, 1.813, 7.394], [1.573, 4.539, 7.406], [-1.573, 4.539, 7.406], [3.145, 0.003, 7.953], [0.0, 0.003, 7.953], [4.718, 2.718, 7.947], [1.573, 2.718, 7.947], [4.716, 2.708, 9.848], [3.142, 0.008, 9.871], [1.571, 2.708, 9.848], [-0.003, 0.008, 9.871], [1.57, 4.531, 10.526], [-1.575, 4.531, 10.526], [3.144, 1.824, 10.57], [-0.001, 1.824, 10.57], [1.578, 3.042, 12.507], [-1.568, 3.042, 12.507], [3.15, 5.158, 12.626], [0.005, 5.158, 12.626], [0.004, 1.769, 12.839], [3.149, 1.768, 12.839], [1.576, 4.501, 13.847], [-1.569, 4.501, 13.847], [1.577, 1.102, 14.109], [4.723, 1.102, 14.109], [0.006, 3.077, 14.456], [3.151, 3.077, 14.457], [3.149, 5.145, 14.635], [0.004, 5.145, 14.635], [4.722, 2.384, 15.75], [1.577, 2.384, 15.75], [1.577, 4.442, 15.991], [-1.568, 4.442, 15.991], [0.005, 0.991, 16.235], [3.15, 0.991, 16.235], [3.149, 3.035, 16.517], [0.004, 3.035, 16.517], [4.721, 0.294, 17.601], [1.576, 0.294, 17.601], [1.577, 2.342, 17.856], [4.722, 2.342, 17.856], [3.15, 4.347, 18.107], [0.004, 4.347, 18.107], [3.149, 0.944, 18.343], [0.004, 0.944, 18.343], [1.576, 3.657, 19.461], [-1.57, 3.657, 19.462], [1.577, 0.252, 19.703], [4.722, 0.252, 19.703], [3.149, 2.264, 19.939], [0.004, 2.264, 19.939], [0.003, 4.315, 20.233], [3.149, 4.315, 20.233]]}, "structure_relaxed_in_r2scan": {"lattice_angstrom": [[6.291, 0.0, 0.0], [-3.145, 5.448, 0.0], [-3.129, 0.371, 36.588]], "species": ["B", "B", "Ni", "Ni", "Ni", "Ni", "B", "B", "Ni", "Ni", "Ni", "Ni", "B", "B", "B", "B", "B", "B", "N", "N", "N", "N", "Ga", "Ga", "Ga", "Ga", "N", "N", "N", "N", "Al", "Al", "Al", "Al", "N", "N", "N", "N", "Ga", "Ga", "Ga", "Ga", "N", "N", "N", "N", "Al", "Al", "Al", "Al", "N", "N", "N", "N", "Ga", "Ga", "Ga", "Ga", "N", "N", "N", "N", "Al", "Al", "Al", "Al", "N", "N", "N", "N", "Ga", "Ga", "Ga", "Ga", "N", "N", "N", "N", "Al", "Al", "Al", "Al", "N", "N", "N", "N", "Ga", "Ga", "Ga", "Ga", "Ni", "Ni", "Ni", "Ni", "B", "B", "B", "B", "Ni", "Ni", "Ni", "Ni", "B", "B", "B", "B", "Ni", "Ni", "Ni", "Ni", "B", "B", "B", "B", "Ni", "Ni", "Ni", "Ni", "B", "B", "B", "B", "Ni", "Ni", "Ni", "Ni", "B", "B"], "cartesian_positions_angstrom": [[4.716, 1.236, -15.228], [1.57, 1.236, -15.228], [-1.575, 3.324, -15.002], [1.57, 3.324, -15.001], [3.144, 5.319, -14.708], [-0.001, 5.319, -14.708], [-0.002, 1.898, -14.51], [3.144, 1.898, -14.51], [1.573, 1.231, -13.139], [4.718, 1.23, -13.139], [3.147, 3.312, -13.021], [-0.001, 3.312, -13.021], [-1.572, 4.663, -12.97], [1.574, 4.662, -12.969], [0.0, 5.291, -12.159], [3.145, 5.291, -12.159], [1.573, 2.797, -11.889], [-1.572, 2.794, -11.888], [0.0, 5.44, -10.592], [3.146, 5.44, -10.592], [1.572, 2.746, -10.435], [-1.573, 2.746, -10.434], [3.145, 1.785, -9.869], [0.0, 1.785, -9.869], [1.573, 4.589, -9.85], [-1.572, 4.589, -9.85], [3.145, 1.806, -7.91], [0.0, 1.806, -7.91], [1.573, 4.551, -7.898], [-1.572, 4.551, -7.897], [4.718, 2.723, -7.325], [1.573, 2.723, -7.325], [3.146, 0.002, -7.299], [3.146, 5.45, -7.299], [0.0, 0.0, -5.421], [-1.573, 2.725, -5.437], [3.146, 0.0, -5.421], [1.573, 2.725, -5.437], [1.573, 4.538, -4.751], [3.145, 1.819, -4.754], [-1.573, 4.538, -4.751], [0.0, 1.819, -4.754], [1.573, 4.54, -2.798], [3.145, 1.816, -2.798], [-1.573, 4.54, -2.798], [0.0, 1.816, -2.798], [0.0, 0.0, -2.226], [-1.573, 2.724, -2.226], [3.145, 0.0, -2.226], [1.573, 2.724, -2.226], [0.0, 0.0, -0.334], [-1.573, 2.724, -0.334], [3.145, 0.0, -0.334], [1.573, 2.724, -0.334], [1.573, 4.54, 0.334], [3.145, 1.816, 0.334], [-1.573, 4.54, 0.334], [0.0, 1.816, 0.334], [1.573, 4.54, 2.3], [3.145, 1.816, 2.3], [-1.573, 4.54, 2.3], [0.0, 1.816, 2.3], [0.0, 0.0, 2.872], [-1.573, 2.724, 2.872], [3.145, 0.0, 2.872], [1.573, 2.724, 2.872], [-0.0, -0.007, 4.758], [-1.573, 2.72, 4.758], [3.145, -0.007, 4.758], [1.572, 2.72, 4.758], [1.572, 4.535, 5.431], [3.145, 1.81, 5.425], [-1.573, 4.535, 5.431], [-0.0, 1.81, 5.425], [-0.001, 1.803, 7.378], [3.144, 1.803, 7.378], [1.572, 4.529, 7.389], [-1.574, 4.529, 7.389], [3.144, -0.009, 7.97], [-0.001, -0.009, 7.97], [4.717, 2.707, 7.959], [1.572, 2.707, 7.959], [4.716, 2.691, 9.841], [3.144, -0.007, 9.867], [1.571, 2.691, 9.841], [-0.002, -0.007, 9.867], [1.571, 4.513, 10.565], [-1.574, 4.513, 10.565], [3.144, 1.809, 10.596], [-0.002, 1.809, 10.596], [1.572, 3.036, 12.546], [-1.574, 3.036, 12.546], [3.147, 5.152, 12.712], [0.001, 5.152, 12.712], [-0.0, 1.755, 12.865], [3.145, 1.755, 12.865], [1.573, 4.477, 13.936], [-1.573, 4.477, 13.936], [1.572, 1.093, 14.155], [4.718, 1.093, 14.155], [-0.002, 3.051, 14.494], [3.143, 3.051, 14.494], [3.147, 5.121, 14.726], [0.001, 5.121, 14.726], [4.72, 2.401, 15.794], [1.575, 2.401, 15.794], [1.58, 4.463, 16.09], [-1.566, 4.463, 16.09], [0.002, 1.01, 16.288], [3.147, 1.01, 16.288], [3.151, 3.059, 16.563], [0.006, 3.059, 16.563], [4.724, 0.341, 17.666], [1.578, 0.341, 17.666], [1.582, 2.396, 17.91], [4.727, 2.396, 17.91], [3.15, 4.384, 18.161], [0.004, 4.384, 18.161], [3.153, 0.995, 18.402], [0.008, 0.995, 18.402], [1.583, 3.725, 19.516], [-1.562, 3.725, 19.517], [1.586, 0.322, 19.772], [4.732, 0.322, 19.772], [3.157, 2.33, 19.969], [0.012, 2.33, 19.969], [0.011, 4.383, 20.296], [3.156, 4.383, 20.296]]}}], "notes_on_the_results": {"notes": ["the search could add or remove atoms at the chemical potentials given, as if from a reservoir, and the interface energy includes what that gained; had the two crystals been their only source, with pure elements left over or the alloy's proportions shifted, the same cells would give 1.39 J/m², or less if those elements reacted in turn"]}, "run_times": ["structure search with the learned potential PET-MAD, 8 runs (119 to 205 atoms): 532 to 1,343 s each on 16 vCPUs (AMD EPYC, Intel Xeon).", "r²SCAN relaxation in our DFT code, 4 runs (128 to 200 atoms): 290 to 553 s each on 16 vCPUs (AMD EPYC).", "r²SCAN single point in our DFT code (200 atoms): 2,343 s on 16 vCPUs (AMD EPYC).", "r²SCAN single point in our DFT code, 3 runs (128 to 200 atoms): 145 to 271 s each on 16 vCPUs (AMD EPYC)."]}